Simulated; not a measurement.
{"formula": "CaAg7Zn5", "space_group": "Imm2", "property": "electric field gradients and quadrupole couplings", "method": {"name": "r²SCAN", "program": "dft", "known_error": "In our tests on 74 crystals, 83 quadrupole couplings of various elements lay typically 10% from the measured ones, and within 25% four times in five, though small ones can be far off."}, "notes": ["The gradients are for atoms at rest. Vzz is the tensor's principal value of largest size. A coupling is the size of eQVzz/h, for the isotope's tabulated quadrupole moment Q (Stone, IAEA, INDC(NDS)-0833, 2021). A site's number counts its element's sites in the structure's order."], "caution": "Some of these results are doubtful; see the notes after them.", "structure": {"cell": {"a": 5.184, "b": 9.223, "c": 9.28}, "sites": [["Ca", "2a", 0, 0, 0], ["Ag", "2a", 0, 0, 0.3463], ["Ag", "2a", 0, 0, 0.6502], ["Ag", "2b", 0, 0.5, 0.2805], ["Ag", "4d", 0, 0.2906, 0.5064], ["Ag", "4d", 0, 0.3484, 0.0017], ["Zn", "2b", 0, 0.5, 0.7285], ["Zn", "8e", 0.2502, 0.2529, 0.7542]], "relaxed_in": "r²SCAN", "starting_structure": "a calculated one from the Alexandria database"}, "values": {"sites": {"Ca": {"Vzz_1e21_V_per_m2": -0.48, "asymmetry": 0.45, "isotope": "43Ca", "quadrupole_coupling_size_MHz": 0.475, "highest_NQR_line_MHz": 0.1}, "Ag1": {"Vzz_1e21_V_per_m2": 2.95, "asymmetry": 0.65}, "Ag2": {"Vzz_1e21_V_per_m2": 3.61, "asymmetry": 0.3}, "Ag3": {"Vzz_1e21_V_per_m2": -4.67, "asymmetry": 0.33}, "Ag4": {"Vzz_1e21_V_per_m2": -5.43, "asymmetry": 0.07}, "Ag5": {"Vzz_1e21_V_per_m2": 2.74, "asymmetry": 0.87}, "Zn1": {"Vzz_1e21_V_per_m2": -2.36, "asymmetry": 0.23, "Vzz_axis": "along b", "isotope": "67Zn", "quadrupole_coupling_size_MHz": 6.97, "highest_NQR_line_MHz": 2.07}, "Zn2": {"Vzz_1e21_V_per_m2": -1.85, "asymmetry": 0.6, "Vzz_axis": "at 34° to its shortest bond (to Zn)", "isotope": "67Zn", "quadrupole_coupling_size_MHz": 5.47, "highest_NQR_line_MHz": 1.55}}}, "ground_state": {"method": "r²SCAN", "program": "dft", "energy_above_hull_meV_per_atom": 2, "magnetic_order": "none"}, "notes_on_the_results": {"notes": ["At Ca, Ag1, Ag2, Ag3, Ag4 and Ag5, a coarser mesh of k-points may change the gradient by up to a quarter, or by 0.04 × 10²¹ V/m² where it is small.", "Where the asymmetry is near 1, Vzz's sign and axis say little."]}, "run_times": {"this_property": ["r²SCAN single point with electric field gradients, 2 runs (13 atoms): 21 s (384 k-points) and 33 s (864 k-points) on 16 vCPUs (AMD EPYC)."]}}